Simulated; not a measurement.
{"formula": "Bi2WO6", "space_group": "Pca2_1", "property": "the band gap in LAK, TASK, mTASK or HLE17, semilocal stand-ins for a hybrid", "method": {"name": "a meta-GGA made for gaps, starting from the crystal as relaxed in r²SCAN", "program": "VASP 6.6.1", "settings": {"functional": "LAK"}, "run_in": "LAK", "in_general": "Each meta-GGA is self-consistent on the ground state's structure and magnetic order, without spin–orbit coupling. Against measured gaps, our mean signed errors for s–p semiconductors and for insulators over 4.5 eV were: TASK +0.1 and −0.5 eV, mTASK +0.4 and +0.5, LAK −0.2 and −2.4, HLE17 −0.3 and −1.7, and r²SCAN −0.6 and −2.5. All were low for oxides with empty d shells, and TASK averaged −0.7 in oxides and fluorides. VASP gives the levels, and our own scripts find the band edges. Any check in GPAW calls Libxc through a wrapper of our own for LAK and HLE17, and makes some of its PAW files afresh."}, "values": {"band_gap_in_LAK_in_eV": 2.68, "excess_of_the_least_direct_gap_over_the_band_gap_in_LAK_in_eV": 0}, "structure": {"cell": {"a": 5.48, "b": 16.569, "c": 5.5}, "sites": [["Bi", "4a", 0.0228, 0.0768, 0], ["Bi", "4a", 0.0242, 0.5768, 0.4917], ["W", "4a", -0.0042, 0.7503, 0.0297], ["O", "4a", 0.0701, 0.1422, 0.6092], ["O", "4a", 0.0755, 0.643, 0.0977], ["O", "4a", 0.2149, 0.7694, 0.7952], ["O", "4a", 0.2283, 0.2688, 0.8498], ["O", "4a", 0.2356, 1.0003, 0.2863], ["O", "4a", 0.2352, 0.5005, 0.7766]], "relaxed_in": "r²SCAN", "starting_structure": "a measured one from the Crystallography Open Database"}, "notes_on_the_results": {"notes": ["Band gap in LAK, by VASP, on the structure that r²SCAN gave: 2.68 eV, direct, at Γ.", "Band gap in r²SCAN itself, by our DFT code in the ground state: 2.57 eV, direct, at Γ."]}, "run_times": {"this_calculation": ["VASP, LAK ground state and band-edge search (36 atoms, 18 k-points): 24 min on 16 vCPUs (AMD EPYC)."]}}